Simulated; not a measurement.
{"formula": "La3YIr2", "space_group": "C2/m", "property": "plasma frequency and Fermi velocity", "method": {"name": "r²SCAN", "program": "The DFT code and BoltzTraP2 26.3.1", "known_error": "In our tests on 28 metals, its plasma frequencies missed the measured ones by 13% in the median and were mostly too high, most of all in the magnets Fe and FeSn, at 1.7 and 2.6 times the measured."}, "notes": ["BoltzTraP2 interpolated the bands from 3289 irreducible k-points. The sums over the Fermi surface are at 300 K, without spin–orbit coupling. The plasma frequency is Drude's, unscreened. All electrons are taken to have one mean free path λ, which isn't calculated. Correlations that make electrons heavier are left out.", "These are the figures of the magnetic order that is given, and can change much with that order."], "caution": "The crystal's structure or ground state is in some doubt; see the notes after the results.", "values": {"plasma_frequency_eV": 2.28, "rms_fermi_velocity_1e5_m_per_s": 2.85, "resistivity_times_mean_free_path_1e-16_ohm_m2": 29.0, "lowest_plasma_frequency_eV": 1.96, "highest_plasma_frequency_eV": 2.46, "resistivity_times_mean_free_path_along_best_axis_1e-16_ohm_m2": 25.6, "resistivity_times_mean_free_path_along_worst_axis_1e-16_ohm_m2": 38.8, "spin_polarisation_of_current_percent": -2}, "structure": {"cell": {"a": 17.097, "b": 4.357, "c": 11.545, "beta": 119.02}, "sites": [["La", "4i", 0.048, 0, 0.2325], ["La", "4i", 0.2117, 0, 0.5945], ["La", "4i", 0.3296, 0, 0.9737], ["Y", "4i", 0.4236, 0, 0.3361], ["Ir", "4i", 0.138, 0, 0.8384], ["Ir", "4i", 0.384, 0, 0.5719]], "relaxed_in": "r²SCAN", "starting_structure": "a calculated one from the Alexandria database"}, "ground_state": {"method": "r²SCAN", "program": "dft", "energy_above_hull_meV_per_atom": 21, "magnetic_order": "ferromagnetic"}, "notes_on_the_results": {"notes": ["The plasma frequency is 2.46 eV at 12° from the normal to the bc plane, 2.38 along b and 1.96 at 12° from c, with a root mean square of 2.28.", "The resistivity times λ is 25.6 × 10⁻¹⁶ Ω m² at 6° from the normal to the bc plane, 25.8 along b and 38.8 at 6° from c, with a harmonic mean of 29.0.", "The mean plasma frequency is 1.59 eV for the majority spin and 1.63 eV for the minority spin, which add in squares. In these sums the two spins have 0.38 and 0.39 states per eV and atom, with root-mean-square velocities of 2.83 and 2.86 × 10⁵ m/s. With one relaxation time, the current's spin polarisation is 2%, in favour of the minority spin.", "The remaining notes are on the crystal's structure and ground state.", "DFT often gives a metal weak moments that the real one lacks, so this one's may not be real."]}, "run_times": {"this_property": ["r²SCAN single point with band energies, 15 runs (12 atoms, 240 k-points, spin-polarised): from 79 s (bands at 64 k-points) to 2.5 min (bands at 320 k-points) on 16 vCPUs, summing to 32 min.", "BoltzTraP2, band interpolation and Boltzmann transport, 4 runs (12 atoms, 18 bands): from 3 s (64 irreducible k-points) to 9 s (1,130 irreducible k-points) on 4 vCPUs (AMD EPYC), summing to 21 s.", "BoltzTraP2, band interpolation and Boltzmann transport (12 atoms, 18 bands, 3,289 irreducible k-points): 32 s on 32 vCPUs (AMD EPYC).", "Together these used 8.8 vCPU-hours."]}}